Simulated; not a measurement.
{"formula": "V3Cr2Ga", "space_group": "P4/mmm", "property": "surface energy and work function", "of": {"face": "(0 0 1)", "terminations": ["Ga, with V at 1.55 Å beneath it as cut", "V, with Cr at 1.32 Å beneath it as cut"]}, "method": {"name": "r²SCAN on a slab", "program": "dft", "known_error": "In our r²SCAN tests on four faces of Fe and Ni, work functions were 0.25 to 1.0 eV too low, and Fe's mean surface energy matched measurement; other magnets' are untested."}, "notes": ["The slab was started in the crystal's magnetic order, and no other was tried at the face.", "The surface stress is rough: in our test on one face of a metal, it went from 0.8 to 1.9 N/m with the mesh and the thickness.", "The moments are sizes, for each element's outermost atoms, however deep those lie. Each is within a sphere whose radius is about 0.4 of its atom's shortest bond, so a change in that bond at the face changes the value by that alone.", "The cut breaks 43.4 V–Ga (2.65 Å), 10.8 Cr–Ga (2.87 Å) and 10.8 V–V (3.09 Å) bonds per nm², for the two new faces together.", "The slab's two sides differ, so its energy and stress are their means, and any pair of numbers is in the order of the terminations.", "The slab is bare and stoichiometric. A learned potential (PET-OMat) chose its cut and starting positions, from which r²SCAN relaxed it, with its middle held. A reconstruction may have been missed, and no other thickness was tried.", "The remaining notes are on the crystal's structure and ground state.", "r²SCAN puts the magnetic metals Cr, Fe and Co too low in energy beside many of their compounds, so one that has been made can seem unstable, most of all where that element is among its competing phases.", "r²SCAN can give a metal moments that are too large, or that the real one lacks, and can choose the wrong order."], "values": {"mean_surface_energy_J_per_m2": 2.11, "work_function_eV": [4.02, 3.58], "mean_tensile_surface_stress_averaged_over_directions_N_per_m": 3.0, "outer_atoms_move_out_from_slab_middle_A": [{"Ga": -0.09}, {"V": 0.04}], "moment_within_spheres_of_topmost_atoms_μB": [{"V": 1.17, "Cr": 1.64}, {"V": 1.92, "Cr": 2.03}], "their_moment_within_spheres_in_the_crystal_μB": [{"V": 1.42, "Cr": 1.57}, {"V": 1.42, "Cr": 1.57}]}, "structure": {"cell": {"a": 3.037, "c": 8.658}, "sites": [["V", "1a", 0, 0, 0], ["V", "2g", 0, 0, 0.3213], ["Cr", "2h", 0.5, 0.5, 0.169], ["Ga", "1d", 0.5, 0.5, 0.5]], "relaxed_in": "r²SCAN", "starting_structure": "a calculated one from the Alexandria database", "slab": {"atoms": 12, "thickness_A": 17.3, "surface_cell": {"a": 3.04, "b": 3.04, "gamma": 90.0}}}, "ground_state": {"method": "r²SCAN", "program": "dft", "energy_above_hull_meV_per_atom": 87, "magnetic_order": "antiferromagnetic"}, "run_times": {"this_property": ["The learned potential PET-OMat, first guess at the structure, which DFT may not use (12 atoms): 8 s on 4 vCPUs (AMD EPYC).", "The learned potential PET-OMat, screening and relaxations of candidate slabs, 3 runs (at most 96 atoms): from 42 s (1 face) to 2.8 min (12 faces) on 16 vCPUs, summing to 4.7 min.", "r²SCAN relaxation in a fixed cell, 5 runs (spin-polarised, cell with vacuum): from 35 s (12 atoms, 144 k-points, 5 steps) to 7.4 min (48 atoms, 36 k-points, 8 steps) on 16 vCPUs, summing to 16 min.", "r²SCAN single point, 8 runs (spin-polarised): from 30 s (12 atoms, 324 k-points, cell with vacuum) to 9.4 min (48 atoms, 54 k-points, cell with vacuum) on 16 vCPUs, summing to 20 min.", "Together these used 11 vCPU-hours.", "These runs were for 5 cuts of its faces together."]}}